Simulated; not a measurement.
{"formula": "BaErAgSe3", "space_group": "Cmcm", "property": "relaxed structure and formation energy", "method": {"name": "r²SCAN+rVV10", "program": "our DFT code", "known_error": "On compounds with a large volume per atom in our tests, it missed measured formation enthalpies by 0.06 eV per atom and volumes by 1.7% on average. Its competing phases and elements may have used one too. Put on one zero, their energies agreed within 0.13 meV per atom in nine of ten, but about one magnetic run in fifty ended in another state."}, "notes": ["A learned potential took the relaxation's first steps, and DFT finished it. No distortion of lower symmetry was looked for, except any that an order of spins or orbitals brings, so the crystal may be unstable against one.", "The hull is built from a list of measured and predicted phases of these elements, in the same method. Most of those were relaxed by a learned potential and then loosely by DFT, which in a few left the potential's cell as it was.", "A label such as Se1 counts that element's sites, in the structure's order.", "Our list of phases has no other structure of this formula, so none was compared.", "Er is calculated as trivalent, with its 4f electrons held in the core, so their moment and levels are left out. Its PAW file is pslibrary's, regenerated with an added f projector that was set by agreement with VASP.", "Holding 4f in the core leaves false steps in formation energy from one lanthanide to the next. The energy above the hull mostly cancels these steps. A frozen 4f shell overstates the lanthanides' contraction. In our r²SCAN tests against measured cells, insulators' volumes were typically 2% too large with Pr or Nd and 1 to 2% too small with Dy to Tm, against 0.5% too large with Y, La or Lu.", "r²SCAN+rVV10 puts Cu's and Ag's filled d levels too high, so such a compound's gap is typically 0.6 to 1.1 eV too narrow, and can close."], "structure": {"cell": {"a": 4.225, "b": 14.076, "c": 10.598}, "sites": [["Ag", "4c", 0, 0.4678, 0.25], ["Ba", "4c", 0, 0.7507, 0.25], ["Er", "4a", 0, 0, 0], ["Se", "4c", 0, 0.0782, 0.25], ["Se", "8f", 0, 0.3641, 0.0473]], "relaxed_in": "r²SCAN+rVV10", "before_relaxation": {"source": "a calculated one from the Open Quantum Materials Database", "space_group": "Cmcm", "cell": {"a": 4.249, "b": 14.231, "c": 10.704}, "sites": [["Ag", "4c", 0, 0.4667, 0.25], ["Ba", "4c", 0, 0.751, 0.25], ["Er", "4a", 0, 0, 0], ["Se", "4c", 0, 0.0778, 0.25], ["Se", "8f", 0, 0.364, 0.0471]]}}, "values": {"formation_energy_eV_per_atom": -1.806, "energy_above_hull_meV_per_atom": 0, "band_gap_eV": 1.58, "gap_is_direct": false, "least_direct_gap_eV": 1.9, "density_g_per_cm3": 6.84, "volume_Å3_per_atom": 26.26, "magnetic_order_without_4f_moments": "none", "dimensions_of_bonding": 3, "is_polar": false, "nearest_neighbours_Å": {"Ag–Se": 2.6, "Er–Se": 2.87, "Ba–Se": 3.22}, "neighbours": {"Ag": "4 Se (2 at 2.60 and 2 at 2.62 Å) and 4 Er at 3.42 Å [AgSe₄ tetrahedron]", "Ba": "8 Se (2 at 3.22, 4 at 3.41 and 2 at 3.54 Å)", "Er": "6 Se (2 at 2.87 and 4 at 2.89 Å) and 4 Ag at 3.42 Å [ErSe₆ octahedron, angles 85 to 95°]", "Se1": "2 Ag at 2.62 Å, 2 Er at 2.87 Å and 2 Ba at 3.22 Å", "Se2": "1 Ag at 2.60 Å, 2 Er at 2.89 Å and 3 Ba (2 at 3.41 and 1 at 3.54 Å)"}, "shortest_distances_of_other_pairs_Å": {"Ag–Ba": 3.72}, "lowest_mixture_of_other_formulas": [{"formula": "BaEr2Se4", "space_group": "Pnma", "share_of_atoms": 0.583, "formation_energy_eV_per_atom": -2.316, "structure_is_from": "the Materials Project"}, {"formula": "BaAg2Se2", "space_group": "Pnma", "share_of_atoms": 0.417, "formation_energy_eV_per_atom": -1.047, "structure_is_by_analogy": true}], "energy_above_that_mixture_meV_per_atom": -19}, "notes_on_the_results": {"notes": ["Through its 4 Se, Ag shares edges with 3 Ba and 4 Er, and corners with 2 Ag (Ag–Se–Ag 107°) and 4 Ba. Through its 8 Se, Ba shares faces with 2 Ba, edges with 3 Ag, 4 Ba and 6 Er, and corners with 4 Ag and 4 Er. Through its 6 Se, Er shares edges with 4 Ag, 6 Ba and 2 Er, and corners with 4 Ba and 2 Er (Er–Se–Er 135°).", "The formation energy is relative to fcc Ag, bcc Ba, hcp Er (taken without spin, though weak 5d moments would lower that metal by about 20 meV per atom in r²SCAN with 4f frozen) and trigonal Se.", "The relaxed crystal is itself among the listed phases, one built by analogy with a form of BaYAgSe₃.", "No moments survive from a start with parallel spins.", "The band gap is indirect, from Γ to the zone-boundary point k = (0, 1, 0). The least direct gap lies at the zone-boundary point k = (0, 1, 0). Here k is in the reciprocal axes of the conventional cell."]}, "run_times": {"relaxation_and_ground_state": ["Our DFT code, r²SCAN+rVV10 single point, 2 runs (12 atoms): 21 s (48 k-points, spin-polarised) and 21 s (144 k-points) on 4 vCPUs (AMD EPYC).", "Our DFT code, r²SCAN+rVV10 relaxation (12 atoms, 48 k-points, 5 steps): 10 s on 16 vCPUs (AMD EPYC).", "Our DFT code, r²SCAN+rVV10 single point with band energies (12 atoms, 48 k-points, bands at 52 k-points): 10 s on 16 vCPUs (AMD EPYC).", "Our DFT code, r²SCAN+rVV10 single point with band energies (12 atoms, 48 k-points, bands at 8 k-points): 28 s on 4 vCPUs (AMD EPYC).", "Together these used 10 vCPU-minutes."]}}